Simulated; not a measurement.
{"formula": "Ac2N2Se", "space_group": "C2/c", "property": "Bader charges", "method": {"name": "r²SCAN, with Bader's analysis of the density", "program": "our DFT code", "known_error": "In our tests on over 100 crystals, our DFT code's and VASP's mean charges of an element differed by 0.01 e in the median, and by about 0.3 e at most, in perchlorates, where our DFT code's match a calculation with all the electrons."}, "notes": ["A Bader charge is not an oxidation state: in a salt it's usually smaller, and in an alloy it also counts how the atoms share the space.", "Our own script averages the atoms' charges, and gives any maximum of the density on a bond between two like atoms of a non-metal or metalloid to those atoms.", "The values leave out spin–orbit coupling."], "values": {"mean_charges_e": {"Ac": 1.95, "N": -1.24, "Se": -1.42}, "mean_basin_volumes_Å3": {"Ac": 23.9, "N": 14.1, "Se": 34.6}}, "structure": {"cell": {"a": 14.716, "b": 4.397, "c": 6.964, "beta": 100.77}, "sites": [["Ac", "8f", 0.1469, 0.2141, 0.1486], ["N", "8f", 0.2228, 0.3665, 0.5293], ["Se", "4e", 0, 0.7193, 0.25]], "relaxed_in": "r²SCAN", "starting_structure": "a calculated one from the Open Quantum Materials Database"}, "ground_state": {"method": "r²SCAN", "program": "our DFT code", "energy_above_hull_meV_per_atom": 0, "magnetic_order": "none"}, "notes_on_the_results": {"notes": ["The remaining notes are on the crystal's structure and ground state.", "At its size, the gap in r²SCAN is typically 20 to 40% too narrow, by our tests, and can be under half the real one."]}, "run_times": {"this_property": ["Our DFT code, r²SCAN single point with Bader charges (10 atoms, 200 k-points): 49 s on 4 vCPUs (Intel Xeon)."]}}